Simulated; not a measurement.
{"formula": "TiNb3N4", "space_group": "Pm-3m", "property": "a calculation that gave no result", "of": {"calculation": "a core-hole calculation", "settings": {"element": "Nb", "functional": "hse06"}}, "method": {"name": "a core-hole calculation in HSE06, for the crystal as relaxed in r²SCAN", "program": "dft"}, "structure": {"cell": {"a": 4.373}, "sites": [["Ti", "1a", 0, 0, 0], ["Nb", "3c", 0, 0.5, 0.5], ["N", "1b", 0.5, 0.5, 0.5], ["N", "3d", 0.5, 0, 0]], "relaxed_in": "r²SCAN", "starting_structure": "an ordered model of a disordered alloy, made by putting other elements into a structure from the Materials Project or the Crystallography Open Database and relaxing it with the learned potential PET-OMat"}, "ground_state": {"method": "r²SCAN", "program": "dft", "energy_above_hull_meV_per_atom": 178, "magnetic_order": "none"}, "notes_on_the_results": {"notes": ["The DFT code gave no binding energy, since with the hole the supercell's moments or occupations changed by more than it allows for a hole."]}, "run_times": {"this_calculation": ["HSE06 single point (8 atoms, 256 k-points): 23 s on 16 vCPUs (AMD EPYC).", "HSE06 ΔSCF core-level binding energy from a ground state and a spin-polarised core-hole run, with its final state rejected (64 atoms, 32 k-points): 24 min on 32 vCPUs (AMD EPYC).", "Together these used 13 vCPU-hours."]}}